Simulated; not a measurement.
{"formula": "CaZn3Al", "space_group": "I4mm", "property": "plasma frequency and Fermi velocity", "method": {"name": "r²SCAN", "program": "The DFT code and BoltzTraP2 26.3.1", "known_error": "In our tests on 28 metals, its plasma frequencies missed the measured ones by 13% in the median and were mostly too high, most of all in the magnets Fe and FeSn, at 1.7 and 2.6 times the measured."}, "notes": ["BoltzTraP2 interpolated the bands from 187 irreducible k-points. The sums over the Fermi surface are at 300 K, without spin–orbit coupling. The plasma frequency is Drude's, unscreened. All electrons are taken to have one mean free path λ, which isn't calculated. Correlations that make electrons heavier are left out."], "values": {"plasma_frequency_eV": 6.67, "rms_fermi_velocity_1e5_m_per_s": 9.13, "resistivity_times_mean_free_path_1e-16_ohm_m2": 10.5, "lowest_plasma_frequency_eV": 6.51, "highest_plasma_frequency_eV": 6.98, "resistivity_times_mean_free_path_along_best_axis_1e-16_ohm_m2": 10.4, "resistivity_times_mean_free_path_along_worst_axis_1e-16_ohm_m2": 10.6}, "structure": {"cell": {"a": 4.218, "c": 10.708}, "sites": [["Ca", "2a", 0, 0, 0], ["Zn", "2a", 0, 0, 0.3884], ["Zn", "4b", 0, 0.5, 0.2569], ["Al", "2a", 0, 0, 0.6229]], "relaxed_in": "r²SCAN", "starting_structure": "a calculated one from the Alexandria database"}, "ground_state": {"method": "r²SCAN", "program": "dft", "energy_above_hull_meV_per_atom": 56, "magnetic_order": "none"}, "notes_on_the_results": {"notes": ["The plasma frequency is 6.51 eV in the ab plane and 6.98 along c, with a root mean square of 6.67. On their own k-mesh, these sums have 0.39 states per eV and atom at the Fermi level.", "The resistivity times λ is 10.4 × 10⁻¹⁶ Ω m² in the ab plane and 10.6 along c, with a harmonic mean of 10.5."]}, "run_times": {"this_property": ["r²SCAN single point with band energies, 3 runs (5 atoms, 512 k-points): from 13 s (bands at 89 k-points) to 26 s (bands at 320 k-points) on 4 vCPUs (Intel Xeon), summing to 58 s.", "BoltzTraP2, band interpolation and Boltzmann transport, 2 runs (5 atoms, 4 bands): 8 s (89 irreducible k-points) and 8 s (187 irreducible k-points) on 4 vCPUs (AMD EPYC).", "Together these used 4.9 vCPU-minutes."]}}